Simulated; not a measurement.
{"formula": "Zr2FePdBi2", "space_group": "I-42d", "property": "surface energy and band edges", "of": {"face": "(0 0 1)", "terminations": ["FePd, with Zr2Bi2 at 1.57 Å beneath it as cut", "Zr2Bi2, with FePd at 1.57 Å beneath it as cut"]}, "method": {"name": "r²SCAN on a slab, with HSE06 for the band edges that are marked so", "program": "dft", "known_error": "In our tests on ten faces, ionisation energies were on average 0.4 eV off in HSE06 and 0.8 in r²SCAN, and up to 1.1 and 1.7 too low (MgO), and seven faces' affinities 0.3 and 0.4 eV off on average, and up to 0.9 and 1.2; the surface energy is untested."}, "notes": ["The slab has no spin, so any moment that Fe would take up at the face is left out.", "The band edges given are the crystal's own.", "The surface stress is rough: in our test on one face of a metal, it went from 0.8 to 1.9 N/m with the mesh and the thickness.", "The slab's two sides differ, so its energy and stress are their means, and any pair of numbers is in the order of the terminations.", "The slab is bare and stoichiometric. A learned potential (PET-OMat) chose its cut and starting positions, from which r²SCAN relaxed it, with its middle held. A reconstruction may have been missed.", "The remaining notes are on the crystal's structure and ground state.", "r²SCAN puts the magnetic metals Cr, Fe and Co too low in energy beside many of their compounds, so one that has been made can seem unstable, most of all where that element is among its competing phases."], "caution": "Some of these results are doubtful; see the notes after them.", "values": {"mean_surface_energy_J_per_m2": 1.56, "ionisation_energy_eV": [4.07, 3.85], "electron_affinity_eV": [3.29, 3.07], "ionisation_energy_hse06_eV": [4.41, 4.09], "electron_affinity_hse06_eV": [3.36, 3.05], "work_function_eV": [3.57, 3.36], "mean_tensile_surface_stress_averaged_over_directions_N_per_m": 1.0, "outer_atoms_move_out_from_slab_middle_A": [{"Fe": -0.4, "Pd": -0.04}, {"Zr": -0.21, "Bi": 0.19}]}, "structure": {"cell": {"a": 6.357, "c": 12.594}, "sites": [["Zr", "8d", 0.2371, 0.25, 0.125], ["Fe", "4a", 0, 0, 0], ["Pd", "4b", 0, 0, 0.5], ["Bi", "8d", 0.7626, 0.25, 0.125]], "relaxed_in": "r²SCAN", "starting_structure": "a calculated one from the Open Quantum Materials Database", "slab": {"atoms": 36, "thickness_A": 18.9, "surface_cell": {"a": 6.36, "b": 6.36, "gamma": 90.0}}}, "ground_state": {"method": "r²SCAN", "program": "dft", "energy_above_hull_meV_per_atom": 54, "magnetic_order": "none"}, "notes_on_the_results": {"notes": ["The slab has no gap, because its faces have states of their own or charge passes between them. Moments or a larger reconstruction could open a gap and lower the energy.", "HSE06 was run on a mesh that is coarse for a slab with no gap, so its band edges are less sure.", "The cut breaks 9.9 Zr–Bi (3.15 Å), 4.9 Fe–Bi (2.70 Å), 4.9 Pd–Bi (2.79 Å), 4.9 Zr–Fe (2.70 Å) and 4.9 Zr–Pd (2.79 Å) bonds per nm², for the two new faces together.", "The values leave out spin–orbit coupling, which takes the crystal's gap from 0.78 to 0.76 eV, and can move both band edges.", "Another cut of this face gives 1.47 J/m², as the mean of its two sides.", "The remaining notes are on the crystal's structure and ground state.", "Spin–orbit coupling narrows the gap in r²SCAN little, if at all. In our tests on such compounds of Pb, Bi or Po, that gap was typically 20 to 30% narrower than HSE06's, which may itself be too wide."]}, "run_times": {"this_property": ["The learned potential PET-OMat, first guess at the structure, which DFT may not use (12 atoms): 7 s on 4 vCPUs (AMD EPYC).", "The learned potential PET-OMat, screening and relaxations of candidate slabs, 4 runs (at most 128 atoms): from 31 s (1 face) to 4.0 min (12 faces) on 16 vCPUs (AMD EPYC), summing to 6.7 min.", "r²SCAN relaxation in a fixed cell, 16 runs (cell with vacuum): from 25 s (24 atoms, 16 k-points, 6 steps) to 8.0 min (72 atoms, 20 k-points, 5 steps) on 16 vCPUs, summing to 35 min.", "r²SCAN single point, 28 runs: from 24 s (24 atoms, 12 k-points, cell with vacuum) to 9.8 min (72 atoms, 35 k-points, cell with vacuum) on 16 vCPUs, summing to 68 min.", "r²SCAN single point, 6 runs: from 48 s (12 atoms, 128 k-points) to 2.0 min (24 atoms, 16 k-points, cell with vacuum) on 4 vCPUs (Intel Xeon), summing to 8.9 min.", "r²SCAN single point with band energies, 3 runs (cell with vacuum): from 3.1 min (72 atoms, 10 k-points, bands at 14 k-points) to 8.1 min (72 atoms, 35 k-points, bands at 17 k-points) on 16 vCPUs (Intel Xeon), summing to 16 min.", "r²SCAN single point with band energies (12 atoms, 75 k-points, bands at 1 k-point): 28 s on 4 vCPUs (Intel Xeon).", "HSE06 single point with band energies (12 atoms, 75 k-points, bands at 3 k-points): 66 s on 16 vCPUs (Intel Xeon).", "HSE06 single point, 6 runs (cell with vacuum): from 3.9 min (24 atoms, 16 k-points) to 9.5 min (48 atoms, 6 k-points) on 16 vCPUs (Intel Xeon), summing to 40 min.", "Together these used 45 vCPU-hours.", "These runs were for 6 cuts of its faces together."]}}